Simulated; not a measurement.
{"formula": "BaMgF6", "space_group": "C2/m", "property": "band gap", "method": {"name": "HSE06, without phonons or spin–orbit coupling", "program": "dft", "known_error": "We have no test on such magnets, and in our tests on 44 magnetic insulators of 3d metals HSE06 missed the measured gap by 0.7 eV on average."}, "notes": ["The least direct gap is taken within one spin.", "HSE06's band edges were sought on its k-mesh, at points where the ground state's bands lie at or near their edges, and where its own levels pointed to a narrower gap. So a place that symmetry doesn't fix is usually taken from those bands, and is only rough.", "Coordinates of k are in the reciprocal axes of the conventional cell.", "The remaining notes are on the crystal's structure and ground state.", "r²SCAN can choose the wrong magnetic order, or give one to a crystal that really has none."], "caution": "The crystal's structure or ground state is in some doubt; see the notes after the results.", "values": {"band_gap_eV": 3.09, "gap_type": "indirect, but nearly direct", "valence_top_at": "zone-boundary point k = (0.5, 0.5, 0)", "conduction_bottom_at": "near k = (0.25, 0, −0.43)", "least_direct_gap_eV": 3.11, "least_direct_gap_at": "zone-boundary point k = (0, 0, 0.5)", "sizes_of_the_largest_moments_within_atomic_spheres_μB": {"F": 0.48}}, "structure": {"cell": {"a": 6.707, "b": 8.022, "c": 4.368, "beta": 96.75}, "sites": [["Ba", "2a", 0, 0, 0], ["Mg", "2d", 0, 0.5, 0.5], ["F", "4i", 0.2215, 0, 0.5463], ["F", "8j", 0.0841, 0.3276, 0.8299]], "relaxed_in": "r²SCAN", "starting_structure": "a calculated one from the Alexandria database"}, "ground_state": {"method": "r²SCAN", "program": "dft", "energy_above_hull_meV_per_atom": 87, "band_gap_eV": 1.57, "magnetic_order": "ferromagnetic", "kind_of_order_is_decided_in_this_method": false}, "notes_on_the_results": {"notes": ["Both edges belong to the minority spin.", "The remaining notes are on the crystal's structure and ground state.", "The magnetic order is undecided, since the lowest states are too close to rank with confidence.", "The gap depends on the order: in r²SCAN and on the same k-points, another state, with opposed spins and no net moment, has a gap that is 0.15 eV wider."]}, "run_times": {"this_property": ["HSE06 single point with band energies (8 atoms, 64 k-points, bands at 2 k-points, spin-polarised): 16 s on 16 vCPUs (AMD EPYC)."]}}